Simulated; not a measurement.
{"formula": "Sr2Au6Ga", "space_group": "Fm-3m", "property": "relaxed structure and formation energy", "method": {"name": "r²SCAN", "program": "our DFT code", "known_error": "On alloys and other crystals with few anions or none in our tests, it missed measured formation enthalpies by 0.05 eV per atom and volumes by 1.5% on average. Its competing phases and elements may have used any of our builds. Put on one zero, their energies agreed within 0.13 meV per atom in nine of ten, but about one magnetic run in fifty ended in another state."}, "notes": ["A learned potential took the relaxation's first steps, and DFT finished it. No distortion of lower symmetry was looked for, except any that an order of spins or orbitals brings, so the crystal may be unstable against one.", "The values with spin–orbit coupling rest on a further run, with no atom moved. All the others leave it out. In our tests on six compounds, our DFT code and VASP differed by 0.01 eV per atom on average in the coupling's effect on the formation energy.", "The hull is built from a list of measured and predicted phases of these elements, in the same method. Most of those were relaxed by a learned potential and then loosely by DFT, which in a few left the potential's cell as it was.", "In our tests the cohesive energies of 22 transition metals missed by 0.4 eV per atom on average, and a compound carries its elements' errors in proportion.", "The states at the Fermi level are averaged over about 0.1 eV.", "The formation energy is relative to fcc Sr (ferromagnetic in r²SCAN, unlike the real metal; the moments lower that metal by about 8 meV per Sr atom), fcc Au and α-Ga.", "Our list of phases has no other structure of this formula, so none was compared."], "values": {"formation_energy_eV_per_atom": -0.582, "energy_above_hull_meV_per_atom": 43, "cohesive_energy_eV_per_atom": 3.58, "band_gap_eV": 0.0, "states_at_fermi_level_per_eV_per_atom": 0.27, "unenhanced_sommerfeld_coefficient_mJ_per_K2_per_mol_of_atoms": 0.64, "density_g_per_cm3": 11.77, "volume_Å3_per_atom": 22.36, "magnetic_order": "none", "formation_energy_with_spin_orbit_eV_per_atom": -0.565, "band_gap_with_spin_orbit_eV": 0.0, "states_at_fermi_level_with_spin_orbit_per_eV_per_atom": 0.29, "dimensions_of_bonding": 3, "is_polar": false, "nearest_neighbours_Å": {"Au–Ga": 2.58, "Sr–Au": 3.3}, "neighbours": {"Sr": "12 Au at 3.30 Å [cuboctahedron]", "Au": "1 Ga at 2.58 Å, 4 Au at 2.93 Å and 4 Sr at 3.30 Å", "Ga": "6 Au at 2.58 Å [octahedron]"}, "lowest_mixture_of_other_formulas": [{"formula": "Sr2Au6Ga3", "space_group": "R-3c", "share_of_atoms": 0.407, "formation_energy_eV_per_atom": -0.605, "structure_is_from": "the Materials Project"}, {"formula": "SrAu5", "space_group": "P6/mmm", "share_of_atoms": 0.296, "formation_energy_eV_per_atom": -0.482, "structure_is_from": "the Materials Project"}, {"formula": "SrAu2", "space_group": "Imma", "share_of_atoms": 0.296, "formation_energy_eV_per_atom": -0.793, "structure_is_from": "the Materials Project"}], "energy_above_that_mixture_meV_per_atom": 43}, "structure": {"cell": {"a": 9.303}, "sites": [["Sr", "8c", 0.25, 0.25, 0.25], ["Au", "24e", 0.2776, 0, 0], ["Ga", "4a", 0, 0, 0]], "relaxed_in": "r²SCAN", "before_relaxation": {"source": "a calculated one from the Alexandria database", "space_group": "Fm-3m", "cell": {"a": 9.398}, "sites": [["Sr", "8c", 0.25, 0.25, 0.25], ["Au", "24e", 0.277, 0, 0], ["Ga", "4a", 0, 0, 0]]}}, "notes_on_the_results": {"notes": ["No lower state came from starting with parallel spins."]}, "run_times": {"relaxation_and_ground_state": ["The learned potential PET-MAD, first guess at the structure, which DFT may not use (9 atoms): 10 s on 4 vCPUs (AMD EPYC).", "Our DFT code, r²SCAN single point, 5 runs (9 atoms): from 8 s (6×6×6 k-mesh, light settings) to 11 s (6×6×6 k-mesh, spin-polarised, light settings) on 4 vCPUs (AMD EPYC), summing to 50 s.", "Our DFT code, r²SCAN relaxation (9 atoms, 6×6×6 k-mesh, 4 steps): 11 s on 4 vCPUs (AMD EPYC).", "Our DFT code, r²SCAN single point with band energies (9 atoms, 6×6×6 k-mesh, bands at 45 k-points): 17 s on 4 vCPUs (AMD EPYC).", "Our DFT code, r²SCAN single point with density of states (9 atoms, 5×5×5 k-mesh, 10×10×10 k-mesh for the density of states): 15 s on 4 vCPUs (AMD EPYC).", "Our DFT code, r²SCAN+SOC single point with density of states (9 atoms, 5×5×5 k-mesh, 10×10×10 k-mesh for the density of states): 21 s on 16 vCPUs (AMD EPYC).", "Together these used 12 vCPU-minutes."]}}